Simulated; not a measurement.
{"formula": "KSr4(BO3)3", "space_group": "Ama2", "property": "Bader charges", "method": {"name": "r²SCAN, with Bader's analysis of the density", "program": "our DFT code", "known_error": "In our tests on over 100 crystals, our DFT code's and VASP's mean charges of an element differed by 0.01 e in the median, and by about 0.3 e at most, in perchlorates, where our DFT code's match a calculation with all the electrons."}, "notes": ["A Bader charge is not an oxidation state: in a salt it's usually smaller, and in an alloy it also counts how the atoms share the space.", "Our own script averages the atoms' charges, and gives any maximum of the density on a bond between two like atoms of a non-metal or metalloid to those atoms.", "The remaining notes are on the crystal's structure and ground state.", "The gap in r²SCAN is typically 20 to 30% too narrow, by our tests."], "values": {"mean_charges_e": {"K": 0.85, "Sr": 1.63, "B": 2.38, "O": -1.61}, "mean_basin_volumes_Å3": {"K": 18.6, "Sr": 15.9, "B": 1.7, "O": 15.6}}, "structure": {"cell": {"a": 11.033, "b": 11.971, "c": 6.89}, "sites": [["K", "4b", 0.25, 0.0832, 0.0024], ["Sr", "4a", 0, 0, 0.4566], ["Sr", "4b", 0.25, 0.3544, 0.2362], ["Sr", "8c", 0.0298, 0.2851, 0.6031], ["B", "4a", 0, 0, 0.8867], ["B", "4b", 0.25, 0.1246, 0.43], ["B", "4b", 0.25, 0.3296, 0.8153], ["O", "4a", 0, 0, 0.0858], ["O", "4b", 0.25, 0.0454, 0.5723], ["O", "4b", 0.25, 0.3541, 0.6206], ["O", "8c", 0.0257, 0.4022, 0.2865], ["O", "8c", 0.1419, 0.1659, 0.3501], ["O", "8c", 0.1419, 0.3132, 0.916]], "relaxed_in": "r²SCAN", "starting_structure": "a measured one from the Crystallography Open Database"}, "ground_state": {"method": "r²SCAN", "program": "our DFT code", "energy_above_hull_meV_per_atom": 0, "magnetic_order": "none"}, "run_times": {"this_property": ["Our DFT code, r²SCAN single point with Bader charges (34 atoms, 108 k-points): 28 s on 16 vCPUs (AMD EPYC)."]}}